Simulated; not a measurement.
{"formula": "SrIn2NpF8", "space_group": "Pmmm", "property": "relaxed structure and formation energy", "method": {"name": "r²SCAN+U (U = 1 eV on Np)", "program": "dft", "known_error": "On 18 oxides and halides of Np and Pu in our tests, each left out of the fit of its elements' energies, it missed measured formation enthalpies by 0.04 eV per atom on average, but, partly against estimated enthalpies, it put some halides 0.05 to 0.27 too low."}, "notes": ["A learned potential took the relaxation's first steps, and DFT finished it. No distortion of lower symmetry was looked for, except any that an order of spins or orbitals brings, so the crystal may be unstable against one.", "The values with spin–orbit coupling rest on a further run, with no atom moved and the spins started along c. All the others leave it out.", "The hull is built from a list of measured and predicted phases of these elements, in the same method. Most of those were relaxed by a learned potential and then loosely by DFT, which in a few left the potential's cell as it was.", "The energies of the metals with a U, and of O₂, F₂ and Cl₂, each have a shift that is fitted to measured formation enthalpies.", "In our tests on halides, partly against estimated enthalpies, the method favoured trivalent Np too much, by up to 0.25 eV per atom, which bears on the energy above the hull.", "A label such as F1 counts that element's sites, in the structure's order.", "Our list of phases has no other structure of this formula, so none was compared.", "The moments on neptunium are the spins alone, without the orbital moment, which opposes the spin and is usually as large or larger. The real moments on neptunium, and their order, may be quite different, or they may vanish.", "Neptunium has no stable isotope, so this crystal is radioactive.", "The formation energy isn't corrected for spin–orbit coupling.", "In our tests on NpO₂ and PuO₂, the gap in r²SCAN+U was 0.9 to 1.4 eV too narrow (against the measured gaps in McCleskey et al., J. Appl. Phys. 113, 013515, 2013).", "r²SCAN+U can choose the wrong magnetic order, or give one to a crystal that really has none."], "caution": "Some of these results are doubtful; see the notes after them.", "structure": {"cell": {"a": 3.987, "b": 6.6, "c": 8.068}, "sites": [["Sr", "1a", 0, 0, 0], ["In", "2t", 0.5, 0.5, 0.2321], ["Np", "1c", 0, 0, 0.5], ["F", "2o", 0.5, 0.228, 0], ["F", "2p", 0.5, 0.1852, 0.5], ["F", "4u", 0, 0.1967, 0.2758]], "relaxed_in": "r²SCAN+U (U = 1 eV on Np)", "before_relaxation": {"source": "a calculated one from the Alexandria database", "space_group": "Pmmm", "cell": {"a": 4.038, "b": 6.625, "c": 8.191}, "sites": [["Sr", "1a", 0, 0, 0], ["In", "2t", 0.5, 0.5, 0.2345], ["Np", "1c", 0, 0, 0.5], ["F", "2o", 0.5, 0.2264, 0], ["F", "2p", 0.5, 0.1849, 0.5], ["F", "4u", 0, 0.1982, 0.2792]]}}, "values": {"formation_energy_eV_per_atom": -3.279, "energy_above_hull_meV_per_atom": 144, "band_gap_eV": 1.04, "gap_is_direct": false, "least_direct_gap_eV": 1.06, "density_g_per_cm3": 5.52, "volume_Å3_per_atom": 17.69, "magnetic_order": "ferromagnetic", "kind_of_order_is_decided_in_this_method": false, "net_moment_μB_per_formula_unit": 3.0, "band_gap_with_spin_orbit_eV": 1.17, "dimensions_of_bonding": 3, "is_polar": false, "nearest_neighbours_Å": {"Np–F": 2.23, "Sr–F": 2.5, "In–F": 2.59}, "neighbours": {"Sr": "8 F (4 at 2.50 and 4 at 2.58 Å) [SrF₈ cube]", "In": "8 F (2 at 2.59, 4 at 2.85 and 2 at 3.00 Å) [distorted InF₈ cube]", "Np": "8 F (4 at 2.23 and 4 at 2.34 Å) [NpF₈ cube]", "F1": "2 Sr at 2.50 Å and 2 In at 2.59 Å", "F2": "2 Np at 2.34 Å (117° apart) and 2 In at 3.00 Å", "F3": "1 Np at 2.23 Å, 1 Sr at 2.58 Å and 2 In at 2.85 Å"}, "shortest_distances_of_other_pairs_Å": {"In–In": 3.74, "Sr–Sr": 3.99, "Np–Np": 3.99}, "lowest_mixture_of_other_formulas": [{"formula": "Sr2InF7", "space_group": "P2_1/c", "share_of_atoms": 0.417, "formation_energy_eV_per_atom": -3.718, "structure_is_from": "the Materials Project"}, {"formula": "NpF3", "space_group": "P6_3cm", "share_of_atoms": 0.333, "formation_energy_eV_per_atom": -4.209, "structure_is_by_analogy": true}, {"formula": "InF2", "space_group": "C2/c", "share_of_atoms": 0.188, "formation_energy_eV_per_atom": -2.512, "structure_is_from": "Alexandria"}, {"formula": "In", "share_of_atoms": 0.062}], "energy_above_that_mixture_meV_per_atom": 144}, "notes_on_the_results": {"notes": ["The lowest orders that were compared lie within 1 meV per magnetic atom of each other, so in this method the crystal would order only below about 10 K, if at all, unless other pairs of spins couple more strongly.", "Through its 8 F, Sr shares edges with 2 Sr, 8 In and 2 Np. Through its 8 F, In shares edges with 4 Sr, 4 In and 4 Np. Through its 8 F, Np shares edges with 2 Sr, 8 In and 2 Np.", "The formation energy is relative to fcc Sr (ferromagnetic in r²SCAN, unlike the real metal; the moments lower that metal by about 8 meV per Sr atom), tetragonal In, Np's fitted energy and F₂'s fitted energy.", "The magnetic order is undecided, since the lowest states are too close to rank with confidence.", "Occupations of the f shells' natural orbitals, out of 1 for each spin, with U = 1 eV on Np: Np, majority 1.00 × 3, 0.12, 0.08, 0.06, 0.05 and minority 0.10, 0.06, 0.05 × 2, 0.03 × 2, 0.02. These 5f orbitals are found without spin–orbit coupling, which would mix them, so the real states are combinations of them.", "The electrons with a U may settle in several states, and this is the lowest that a search found in this cell.", "The band gap is indirect, from the zone-boundary point k = (0.5, 0.5, 0) to the zone-boundary point k = (0.5, 0, 0.5). Both edges of the gap belong to the majority spin. The least direct gap within one spin lies at the zone-boundary point k = (0.5, 0.5, 0). Here k is in the reciprocal axes of the conventional cell."]}, "run_times": {"relaxation_and_ground_state": ["The learned potential PET-OMat, first guess at the structure, which DFT may not use (12 atoms): 7 s on 4 vCPUs (AMD EPYC).", "r²SCAN+U single point, 16 runs: from 20 s (12 atoms, 45 k-points, spin-polarised, light settings) to 54 s (12 atoms, 54 k-points, spin-polarised) on 4 vCPUs (Intel Xeon), summing to 9.5 min.", "r²SCAN+U search for the lowest filling of the orbitals, 2 runs (12 atoms, 18 k-points, spin-polarised, light settings): 16 to 60 s each on 4 vCPUs (Intel Xeon).", "r²SCAN+U relaxation, 3 runs (spin-polarised): from 27 s (12 atoms, 200 k-points, 2 steps) to 62 s (12 atoms, 54 k-points, 9 steps) on 16 vCPUs, summing to 2.0 min.", "r²SCAN+U single point with band energies, 3 runs (12 atoms, 200 k-points, spin-polarised): from 14 s (bands at 13 k-points) to 36 s (bands at 87 k-points) on 16 vCPUs (Intel Xeon), summing to 76 s.", "r²SCAN+U single point with band energies (12 atoms, 45 k-points, bands at 15 k-points, spin-polarised): 65 s on 4 vCPUs (Intel Xeon).", "r²SCAN+U+SOC single point with band energies, 2 runs (12 atoms, 45 k-points): 74 s (bands at 15 k-points) and 3.1 min (with a search for the band edges over many further k-points) on 16 vCPUs (Intel Xeon).", "Together these used 2.8 vCPU-hours."]}}